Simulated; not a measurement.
{"series": "insertion in a surface bond, as the reaction changes (crystal: Si; face: (001)-2×1; cover of the other sites: H; at a surface Ge atom next to Si)", "what_changes": "the reaction", "about": "These values are gathered from the members' own records, and the series may have further members that aren't given here. A pair of members is compared in the methods that have both. The methods disagree on it if two put it in opposite orders, each by more than any stated margin, and it's otherwise too close to tell if one is within that margin. Signs are counted likewise. A percentage is null where the mean size is within the margin. Agreement between methods doesn't show that they're right.", "quantities": [{"quantity": "the barrier from the lowest earlier minimum on the surface to the saddle, in eV", "methods_and_checks": [{"for": ["GeH₂(g) + H* → GeH₃*", "SiHCl(g) + H* → SiH₂Cl*", "SiHSiH₃(g) + H* → SiH₂(SiH₃)*", "SiH₂(g) + H* → SiH₃*"], "about": "Plane-wave PAW DFT on slabs in the DFT code, with no zero-point terms. A learned potential proposed the structures, r²SCAN+rVV10 converged them, and any other method is a single point on those. This sort of step hasn't been checked against measurements. Where 17 of our saddles' energies from the gas were set against experiments, mostly for small molecules on silicon and metals, r²SCAN+rVV10 was off by 0.38 eV on average (70% of their mean size), and too low in 16. On the same structures the error was 0.30 eV (55%) in rev-vdW-DF2, 0.28 eV (51%) in RPBE. RPBE has no dispersion term, so can put a state that dispersion binds, as it does a large adsorbed molecule, far too high. The methods' agreement is therefore also counted without it. A value “on a cluster” is a hybrid's on the slab, corrected to the named method on a cluster that is cut from it, and so isn't independent of that hybrid's."}, {"for": ["SiCl₂(g) + H* → SiHCl₂*"], "about": "Plane-wave PAW DFT on slabs in the DFT code, with no zero-point terms. A learned potential proposed the structures, r²SCAN+rVV10 converged them, and any other method is a single point on those. This sort of step hasn't been checked against measurements. Where 17 of our saddles' energies from the gas were set against experiments, mostly for small molecules on silicon and metals, r²SCAN+rVV10 was off by 0.38 eV on average (70% of their mean size), and too low in 16. On the same structures the error was 0.30 eV (55%) in rev-vdW-DF2, 0.28 eV (51%) in RPBE. RPBE has no dispersion term, so can put a state that dispersion binds, as it does a large adsorbed molecule, far too high. The methods' agreement is therefore also counted without it."}], "members": [{"member": "GeH₂(g) + H* → GeH₃*", "r²SCAN+rVV10": 0.15, "CCSD(T) on a cluster": 0.29, "HSE06-D3(BJ)": 0.24, "rev-vdW-DF2": 0.16, "RPBE": 0.0, "ωB97M-V": 0.41}, {"member": "SiCl₂(g) + H* → SiHCl₂*", "r²SCAN+rVV10": 0.63, "HSE06-D3(BJ)": 0.64, "rev-vdW-DF2": 0.69, "RPBE": 0.58, "ωB97M-V": 0.82}, {"member": "SiHCl(g) + H* → SiH₂Cl*", "note": "Its value was withheld."}, {"member": "SiHSiH₃(g) + H* → SiH₂(SiH₃)*", "note": "A path with no barrier was found."}, {"member": "SiH₂(g) + H* → SiH₃*", "note": "A path with no barrier was found."}], "agreement": {"margin": 0.03, "all methods but CCSD(T) on a cluster and RPBE": {"on_each_member's_sign": {"agree": 2, "disagree": 0}, "on_each_pair's_order": {"agree": 1, "disagree": 0}}, "all methods": {"on_each_member's_sign": {"agree": 1, "disagree": 0, "too_close_to_tell": 1}, "on_each_pair's_order": {"agree": 1, "disagree": 0}}, "HSE06-D3(BJ) against r²SCAN+rVV10": {"on_each_member's_sign": {"agree": 2, "disagree": 0}, "on_each_pair's_order": {"agree": 1, "disagree": 0}, "mean_difference": 0.05, "mean_absolute_difference_as_percent_of_the_mean_size": 12.8, "mean_absolute_difference_in_changes_between_members_as_percent_of_their_mean_size": 16.7}, "rev-vdW-DF2 against r²SCAN+rVV10": {"on_each_member's_sign": {"agree": 2, "disagree": 0}, "on_each_pair's_order": {"agree": 1, "disagree": 0}, "mean_difference": 0.035, "mean_absolute_difference_as_percent_of_the_mean_size": 9.0, "mean_absolute_difference_in_changes_between_members_as_percent_of_their_mean_size": 10.4}, "ωB97M-V against r²SCAN+rVV10": {"on_each_member's_sign": {"agree": 2, "disagree": 0}, "on_each_pair's_order": {"agree": 1, "disagree": 0}, "mean_difference": 0.225, "mean_absolute_difference_as_percent_of_the_mean_size": 57.7, "mean_absolute_difference_in_changes_between_members_as_percent_of_their_mean_size": 14.6}, "RPBE against r²SCAN+rVV10": {"on_each_member's_sign": {"agree": 1, "disagree": 0, "too_close_to_tell": 1}, "on_each_pair's_order": {"agree": 1, "disagree": 0}, "mean_difference": -0.1, "mean_absolute_difference_as_percent_of_the_mean_size": 25.6, "mean_absolute_difference_in_changes_between_members_as_percent_of_their_mean_size": 20.8}}}, {"quantity": "the largest rise on the whole way from the reactants to the products, any desorption included, in eV", "methods_and_checks": [{"for": ["GeH₂(g) + H* → GeH₃*", "SiHCl(g) + H* → SiH₂Cl*", "SiHSiH₃(g) + H* → SiH₂(SiH₃)*", "SiH₂(g) + H* → SiH₃*"], "about": "Plane-wave PAW DFT on slabs in the DFT code, with no zero-point terms. A learned potential proposed the structures, r²SCAN+rVV10 converged them, and any other method is a single point on those. This sort of step hasn't been checked against measurements. Where 17 of our saddles' energies from the gas were set against experiments, mostly for small molecules on silicon and metals, r²SCAN+rVV10 was off by 0.38 eV on average (70% of their mean size), and too low in 16. On the same structures the error was 0.30 eV (55%) in rev-vdW-DF2, 0.28 eV (51%) in RPBE. RPBE has no dispersion term, so can put a state that dispersion binds, as it does a large adsorbed molecule, far too high. The methods' agreement is therefore also counted without it. A value “on a cluster” is a hybrid's on the slab, corrected to the named method on a cluster that is cut from it, and so isn't independent of that hybrid's."}, {"for": ["SiCl₂(g) + H* → SiHCl₂*"], "about": "Plane-wave PAW DFT on slabs in the DFT code, with no zero-point terms. A learned potential proposed the structures, r²SCAN+rVV10 converged them, and any other method is a single point on those. This sort of step hasn't been checked against measurements. Where 17 of our saddles' energies from the gas were set against experiments, mostly for small molecules on silicon and metals, r²SCAN+rVV10 was off by 0.38 eV on average (70% of their mean size), and too low in 16. On the same structures the error was 0.30 eV (55%) in rev-vdW-DF2, 0.28 eV (51%) in RPBE. RPBE has no dispersion term, so can put a state that dispersion binds, as it does a large adsorbed molecule, far too high. The methods' agreement is therefore also counted without it."}], "members": [{"member": "GeH₂(g) + H* → GeH₃*", "r²SCAN+rVV10": 0.15, "CCSD(T) on a cluster": 0.29, "HSE06-D3(BJ)": 0.24, "rev-vdW-DF2": 0.16, "RPBE": 0.0, "ωB97M-V": 0.41}, {"member": "SiCl₂(g) + H* → SiHCl₂*", "r²SCAN+rVV10": 0.63, "HSE06-D3(BJ)": 0.64, "rev-vdW-DF2": 0.69, "RPBE": 0.78, "ωB97M-V": 0.82}, {"member": "SiHCl(g) + H* → SiH₂Cl*", "note": "Its value was withheld."}, {"member": "SiHSiH₃(g) + H* → SiH₂(SiH₃)*", "note": "No saddle was found. Its own record lists a doubt.", "r²SCAN+rVV10": 0.0}, {"member": "SiH₂(g) + H* → SiH₃*", "note": "No saddle was found. Its own record lists a doubt.", "r²SCAN+rVV10": 0.0}], "agreement": {"margin": 0.03, "all methods but CCSD(T) on a cluster and RPBE": {"on_each_member's_sign": {"agree": 2, "disagree": 0}, "on_each_pair's_order": {"agree": 1, "disagree": 0}}, "all methods": {"on_each_member's_sign": {"agree": 1, "disagree": 0, "too_close_to_tell": 1}, "on_each_pair's_order": {"agree": 1, "disagree": 0}}, "HSE06-D3(BJ) against r²SCAN+rVV10": {"on_each_member's_sign": {"agree": 2, "disagree": 0}, "on_each_pair's_order": {"agree": 1, "disagree": 0}, "mean_difference": 0.05, "mean_absolute_difference_as_percent_of_the_mean_size": 12.8, "mean_absolute_difference_in_changes_between_members_as_percent_of_their_mean_size": 16.7}, "rev-vdW-DF2 against r²SCAN+rVV10": {"on_each_member's_sign": {"agree": 2, "disagree": 0}, "on_each_pair's_order": {"agree": 1, "disagree": 0}, "mean_difference": 0.035, "mean_absolute_difference_as_percent_of_the_mean_size": 9.0, "mean_absolute_difference_in_changes_between_members_as_percent_of_their_mean_size": 10.4}, "ωB97M-V against r²SCAN+rVV10": {"on_each_member's_sign": {"agree": 2, "disagree": 0}, "on_each_pair's_order": {"agree": 1, "disagree": 0}, "mean_difference": 0.225, "mean_absolute_difference_as_percent_of_the_mean_size": 57.7, "mean_absolute_difference_in_changes_between_members_as_percent_of_their_mean_size": 14.6}, "RPBE against r²SCAN+rVV10": {"on_each_member's_sign": {"agree": 1, "disagree": 0, "too_close_to_tell": 1}, "on_each_pair's_order": {"agree": 1, "disagree": 0}, "mean_difference": 0.0, "mean_absolute_difference_as_percent_of_the_mean_size": 38.5, "mean_absolute_difference_in_changes_between_members_as_percent_of_their_mean_size": 62.5}}}, {"quantity": "the saddle's energy from the gas, in eV", "methods_and_checks": [{"for": ["GeH₂(g) + H* → GeH₃*", "SiHCl(g) + H* → SiH₂Cl*", "SiHSiH₃(g) + H* → SiH₂(SiH₃)*", "SiH₂(g) + H* → SiH₃*"], "about": "Plane-wave PAW DFT on slabs in the DFT code, with no zero-point terms. A learned potential proposed the structures, r²SCAN+rVV10 converged them, and any other method is a single point on those. This sort of step hasn't been checked against measurements. Where 17 of our saddles' energies from the gas were set against experiments, mostly for small molecules on silicon and metals, r²SCAN+rVV10 was off by 0.38 eV on average (70% of their mean size), and too low in 16. On the same structures the error was 0.30 eV (55%) in rev-vdW-DF2, 0.28 eV (51%) in RPBE. RPBE has no dispersion term, so can put a state that dispersion binds, as it does a large adsorbed molecule, far too high. The methods' agreement is therefore also counted without it. A value “on a cluster” is a hybrid's on the slab, corrected to the named method on a cluster that is cut from it, and so isn't independent of that hybrid's."}, {"for": ["SiCl₂(g) + H* → SiHCl₂*"], "about": "Plane-wave PAW DFT on slabs in the DFT code, with no zero-point terms. A learned potential proposed the structures, r²SCAN+rVV10 converged them, and any other method is a single point on those. This sort of step hasn't been checked against measurements. Where 17 of our saddles' energies from the gas were set against experiments, mostly for small molecules on silicon and metals, r²SCAN+rVV10 was off by 0.38 eV on average (70% of their mean size), and too low in 16. On the same structures the error was 0.30 eV (55%) in rev-vdW-DF2, 0.28 eV (51%) in RPBE. RPBE has no dispersion term, so can put a state that dispersion binds, as it does a large adsorbed molecule, far too high. The methods' agreement is therefore also counted without it."}], "members": [{"member": "GeH₂(g) + H* → GeH₃*", "r²SCAN+rVV10": -0.92, "CCSD(T) on a cluster": -0.6, "HSE06-D3(BJ)": -0.89, "rev-vdW-DF2": -0.83, "RPBE": -0.39, "ωB97M-V": -0.47}, {"member": "SiCl₂(g) + H* → SiHCl₂*", "r²SCAN+rVV10": -0.01, "HSE06-D3(BJ)": -0.15, "rev-vdW-DF2": 0.1, "RPBE": 0.78, "ωB97M-V": 0.31}, {"member": "SiHCl(g) + H* → SiH₂Cl*", "note": "Its value was withheld."}, {"member": "SiHSiH₃(g) + H* → SiH₂(SiH₃)*", "note": "A path with no barrier was found."}, {"member": "SiH₂(g) + H* → SiH₃*", "note": "A path with no barrier was found."}], "agreement": {"margin": 0.03, "all methods but CCSD(T) on a cluster and RPBE": {"on_each_member's_sign": {"agree": 1, "disagree": 1}, "on_each_pair's_order": {"agree": 1, "disagree": 0}}, "all methods": {"on_each_member's_sign": {"agree": 1, "disagree": 1}, "on_each_pair's_order": {"agree": 1, "disagree": 0}}, "HSE06-D3(BJ) against r²SCAN+rVV10": {"on_each_member's_sign": {"agree": 1, "disagree": 0, "too_close_to_tell": 1}, "on_each_pair's_order": {"agree": 1, "disagree": 0}, "mean_difference": -0.055, "mean_absolute_difference_as_percent_of_the_mean_size": 18.3, "mean_absolute_difference_in_changes_between_members_as_percent_of_their_mean_size": 18.7}, "rev-vdW-DF2 against r²SCAN+rVV10": {"on_each_member's_sign": {"agree": 1, "disagree": 0, "too_close_to_tell": 1}, "on_each_pair's_order": {"agree": 1, "disagree": 0}, "mean_difference": 0.1, "mean_absolute_difference_as_percent_of_the_mean_size": 21.5, "mean_absolute_difference_in_changes_between_members_as_percent_of_their_mean_size": 2.2}, "ωB97M-V against r²SCAN+rVV10": {"on_each_member's_sign": {"agree": 1, "disagree": 0, "too_close_to_tell": 1}, "on_each_pair's_order": {"agree": 1, "disagree": 0}, "mean_difference": 0.385, "mean_absolute_difference_as_percent_of_the_mean_size": 82.8, "mean_absolute_difference_in_changes_between_members_as_percent_of_their_mean_size": 14.3}, "RPBE against r²SCAN+rVV10": {"on_each_member's_sign": {"agree": 1, "disagree": 0, "too_close_to_tell": 1}, "on_each_pair's_order": {"agree": 1, "disagree": 0}, "mean_difference": 0.66, "mean_absolute_difference_as_percent_of_the_mean_size": 141.9, "mean_absolute_difference_in_changes_between_members_as_percent_of_their_mean_size": 28.6}}}, {"quantity": "the adsorption energy, in eV", "methods_and_checks": [{"for": ["GeH₂(g) + H* → GeH₃*", "SiHCl(g) + H* → SiH₂Cl*"], "about": "Plane-wave PAW DFT on slabs in the DFT code, with no zero-point terms. A learned potential proposed the structures, r²SCAN+rVV10 converged them, and any other method is a single point on those. This sort of step hasn't been checked against measurements. Where 17 of our saddles' energies from the gas were set against experiments, mostly for small molecules on silicon and metals, r²SCAN+rVV10 was off by 0.38 eV on average (70% of their mean size), and too low in 16. On the same structures the error was 0.30 eV (55%) in rev-vdW-DF2, 0.28 eV (51%) in RPBE. RPBE has no dispersion term, so can put a state that dispersion binds, as it does a large adsorbed molecule, far too high. The methods' agreement is therefore also counted without it. A value “on a cluster” is a hybrid's on the slab, corrected to the named method on a cluster that is cut from it, and so isn't independent of that hybrid's."}, {"for": ["SiCl₂(g) + H* → SiHCl₂*"], "about": "Plane-wave PAW DFT on slabs in the DFT code, with no zero-point terms. A learned potential proposed the structures, r²SCAN+rVV10 converged them, and any other method is a single point on those. This sort of step hasn't been checked against measurements. Where 17 of our saddles' energies from the gas were set against experiments, mostly for small molecules on silicon and metals, r²SCAN+rVV10 was off by 0.38 eV on average (70% of their mean size), and too low in 16. On the same structures the error was 0.30 eV (55%) in rev-vdW-DF2, 0.28 eV (51%) in RPBE. RPBE has no dispersion term, so can put a state that dispersion binds, as it does a large adsorbed molecule, far too high. The methods' agreement is therefore also counted without it."}], "members": [{"member": "GeH₂(g) + H* → GeH₃*", "r²SCAN+rVV10": -1.07, "CCSD(T) on a cluster": -0.89, "HSE06-D3(BJ)": -1.13, "rev-vdW-DF2": -0.99, "RPBE": -0.39, "ωB97M-V": -0.88}, {"member": "SiCl₂(g) + H* → SiHCl₂*", "r²SCAN+rVV10": -0.64, "HSE06-D3(BJ)": -0.78, "rev-vdW-DF2": -0.59, "RPBE": 0.21, "ωB97M-V": -0.51}, {"member": "SiHCl(g) + H* → SiH₂Cl*", "note": "Its own record lists a doubt.", "r²SCAN+rVV10": -0.96, "CCSD(T) on a cluster": -0.76, "HSE06-D3(BJ)": -1.08, "rev-vdW-DF2": -0.88, "RPBE": -0.18, "ωB97M-V": -0.77}], "agreement": {"margin": 0.03, "all methods but CCSD(T) on a cluster and RPBE": {"on_each_member's_sign": {"agree": 3, "disagree": 0}, "on_each_pair's_order": {"agree": 3, "disagree": 0}}, "all methods": {"on_each_member's_sign": {"agree": 2, "disagree": 1}, "on_each_pair's_order": {"agree": 3, "disagree": 0}}, "HSE06-D3(BJ) against r²SCAN+rVV10": {"on_each_member's_sign": {"agree": 3, "disagree": 0}, "on_each_pair's_order": {"agree": 3, "disagree": 0}, "mean_difference": -0.107, "mean_absolute_difference_as_percent_of_the_mean_size": 12.0, "mean_absolute_difference_in_changes_between_members_as_percent_of_their_mean_size": 18.6}, "rev-vdW-DF2 against r²SCAN+rVV10": {"on_each_member's_sign": {"agree": 3, "disagree": 0}, "on_each_pair's_order": {"agree": 3, "disagree": 0}, "mean_difference": 0.07, "mean_absolute_difference_as_percent_of_the_mean_size": 7.9, "mean_absolute_difference_in_changes_between_members_as_percent_of_their_mean_size": 7.0}, "ωB97M-V against r²SCAN+rVV10": {"on_each_member's_sign": {"agree": 3, "disagree": 0}, "on_each_pair's_order": {"agree": 3, "disagree": 0}, "mean_difference": 0.17, "mean_absolute_difference_as_percent_of_the_mean_size": 19.1, "mean_absolute_difference_in_changes_between_members_as_percent_of_their_mean_size": 14.0}, "RPBE against r²SCAN+rVV10": {"on_each_member's_sign": {"agree": 2, "disagree": 1}, "on_each_pair's_order": {"agree": 3, "disagree": 0}, "mean_difference": 0.77, "mean_absolute_difference_as_percent_of_the_mean_size": 86.5, "mean_absolute_difference_in_changes_between_members_as_percent_of_their_mean_size": 39.5}, "CCSD(T) on a cluster against r²SCAN+rVV10": {"on_each_member's_sign": {"agree": 2, "disagree": 0}, "on_each_pair's_order": {"agree": 1, "disagree": 0}, "mean_difference": 0.19, "mean_absolute_difference_as_percent_of_the_mean_size": 18.7, "mean_absolute_difference_in_changes_between_members_as_percent_of_their_mean_size": 18.2}}}, {"quantity": "the reaction energy, in eV", "methods_and_checks": [{"for": ["GeH₂(g) + H* → GeH₃*", "SiHCl(g) + H* → SiH₂Cl*", "SiHSiH₃(g) + H* → SiH₂(SiH₃)*", "SiH₂(g) + H* → SiH₃*"], "about": "Plane-wave PAW DFT on slabs in the DFT code, with no zero-point terms. A learned potential proposed the structures, r²SCAN+rVV10 converged them, and any other method is a single point on those. This sort of step hasn't been checked against measurements. Where 17 of our saddles' energies from the gas were set against experiments, mostly for small molecules on silicon and metals, r²SCAN+rVV10 was off by 0.38 eV on average (70% of their mean size), and too low in 16. On the same structures the error was 0.30 eV (55%) in rev-vdW-DF2, 0.28 eV (51%) in RPBE. RPBE has no dispersion term, so can put a state that dispersion binds, as it does a large adsorbed molecule, far too high. The methods' agreement is therefore also counted without it. A value “on a cluster” is a hybrid's on the slab, corrected to the named method on a cluster that is cut from it, and so isn't independent of that hybrid's."}, {"for": ["SiCl₂(g) + H* → SiHCl₂*"], "about": "Plane-wave PAW DFT on slabs in the DFT code, with no zero-point terms. A learned potential proposed the structures, r²SCAN+rVV10 converged them, and any other method is a single point on those. This sort of step hasn't been checked against measurements. Where 17 of our saddles' energies from the gas were set against experiments, mostly for small molecules on silicon and metals, r²SCAN+rVV10 was off by 0.38 eV on average (70% of their mean size), and too low in 16. On the same structures the error was 0.30 eV (55%) in rev-vdW-DF2, 0.28 eV (51%) in RPBE. RPBE has no dispersion term, so can put a state that dispersion binds, as it does a large adsorbed molecule, far too high. The methods' agreement is therefore also counted without it."}], "members": [{"member": "GeH₂(g) + H* → GeH₃*", "r²SCAN+rVV10": -2.39, "CCSD(T) on a cluster": -2.23, "HSE06-D3(BJ)": -2.42, "rev-vdW-DF2": -2.12, "RPBE": -1.78, "ωB97M-V": -2.14}, {"member": "SiCl₂(g) + H* → SiHCl₂*", "r²SCAN+rVV10": -2.17, "HSE06-D3(BJ)": -2.3, "rev-vdW-DF2": -1.87, "RPBE": -1.2, "ωB97M-V": -1.99}, {"member": "SiHCl(g) + H* → SiH₂Cl*", "note": "Its own record lists a doubt.", "r²SCAN+rVV10": -2.68, "CCSD(T) on a cluster": -2.52, "HSE06-D3(BJ)": -2.75, "rev-vdW-DF2": -2.4, "RPBE": -1.92, "ωB97M-V": -2.43}, {"member": "SiHSiH₃(g) + H* → SiH₂(SiH₃)*", "note": "Its own record lists a doubt.", "r²SCAN+rVV10": -3.15, "CCSD(T) on a cluster": -3.01, "HSE06-D3(BJ)": -3.26, "rev-vdW-DF2": -2.94, "RPBE": -2.48, "ωB97M-V": -2.94}, {"member": "SiH₂(g) + H* → SiH₃*", "note": "Its own record lists a doubt.", "r²SCAN+rVV10": -3.1, "CCSD(T) on a cluster": -2.88, "HSE06-D3(BJ)": -3.15, "rev-vdW-DF2": -2.87, "RPBE": -2.59, "ωB97M-V": -2.83}], "agreement": {"margin": 0.03, "all methods but CCSD(T) on a cluster and RPBE": {"on_each_member's_sign": {"agree": 5, "disagree": 0}, "on_each_pair's_order": {"agree": 10, "disagree": 0}}, "all methods": {"on_each_member's_sign": {"agree": 5, "disagree": 0}, "on_each_pair's_order": {"agree": 9, "disagree": 1}}, "HSE06-D3(BJ) against r²SCAN+rVV10": {"on_each_member's_sign": {"agree": 5, "disagree": 0}, "on_each_pair's_order": {"agree": 10, "disagree": 0}, "mean_difference": -0.078, "mean_absolute_difference_as_percent_of_the_mean_size": 2.9, "mean_absolute_difference_in_changes_between_members_as_percent_of_their_mean_size": 9.7}, "rev-vdW-DF2 against r²SCAN+rVV10": {"on_each_member's_sign": {"agree": 5, "disagree": 0}, "on_each_pair's_order": {"agree": 10, "disagree": 0}, "mean_difference": 0.258, "mean_absolute_difference_as_percent_of_the_mean_size": 9.6, "mean_absolute_difference_in_changes_between_members_as_percent_of_their_mean_size": 8.6}, "ωB97M-V against r²SCAN+rVV10": {"on_each_member's_sign": {"agree": 5, "disagree": 0}, "on_each_pair's_order": {"agree": 10, "disagree": 0}, "mean_difference": 0.232, "mean_absolute_difference_as_percent_of_the_mean_size": 8.6, "mean_absolute_difference_in_changes_between_members_as_percent_of_their_mean_size": 8.2}, "RPBE against r²SCAN+rVV10": {"on_each_member's_sign": {"agree": 5, "disagree": 0}, "on_each_pair's_order": {"agree": 9, "disagree": 1}, "mean_difference": 0.704, "mean_absolute_difference_as_percent_of_the_mean_size": 26.1, "mean_absolute_difference_in_changes_between_members_as_percent_of_their_mean_size": 40.1}, "CCSD(T) on a cluster against r²SCAN+rVV10": {"on_each_member's_sign": {"agree": 4, "disagree": 0}, "on_each_pair's_order": {"agree": 6, "disagree": 0}, "mean_difference": 0.17, "mean_absolute_difference_as_percent_of_the_mean_size": 6.0, "mean_absolute_difference_in_changes_between_members_as_percent_of_their_mean_size": 8.9}}}]}